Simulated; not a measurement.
{"formula": "Ca2Mn(AsO4)2·2H2O", "space_group": "P-1", "property": "band gap", "method": {"name": "HSE06, without phonons or spin–orbit coupling", "program": "dft"}, "notes": ["Whether the gap is direct is judged in the zone of the magnetic cell, which is twice as large as the crystal's primitive cell and folds its bands.", "Excitations within a partly filled d shell can absorb light far below this gap.", "The remaining notes are on the crystal's structure and ground state.", "r²SCAN+U can choose the wrong magnetic order, or give one to a crystal that really has none."], "structure": {"cell": {"a": 5.687, "b": 5.858, "c": 6.749, "alpha": 89.9, "beta": 75.83, "gamma": 71.43}, "sites": [["Ca", "2i", 0.3265, 0.4059, 0.7632], ["Mn", "1a", 0, 0, 0], ["H", "2i", 0.0769, 0.7359, 0.3368], ["H", "2i", 0.1918, 0.0633, 0.5703], ["As", "2i", 0.3488, 0.244, 0.2369], ["O", "2i", 0.0741, 0.1553, 0.7019], ["O", "2i", 0.1146, 0.3055, 0.1091], ["O", "2i", 0.2973, 0.4745, 0.4117], ["O", "2i", 0.3778, 0.9799, 0.34], ["O", "2i", 0.3783, 0.7516, 0.9358]], "relaxed_in": "r²SCAN+U (U = 1.7 eV on Mn)", "starting_structure": "a calculated one from the Open Quantum Materials Database"}, "values": {"band_gap_eV": 4.25, "gap_type": "direct", "least_direct_gap_eV": 4.25, "sizes_of_the_largest_moments_within_atomic_spheres_μB": {"Mn": 4.24}}, "ground_state": {"method": "r²SCAN+U", "program": "dft", "energy_above_hull_meV_per_atom": 0, "band_gap_eV": 3.17, "magnetic_order": "antiferromagnetic"}, "notes_on_the_results": {"on_the_method": {"known_error": "We have no test on such salts of divalent manganese, and in our tests on ten ionic halides without moments, to which it gave 4 to 6 eV, HSE06 was 1.1 to 2.6 eV narrower than the measured band gap."}}, "run_times": {"this_property": ["HSE06 single point with band energies (38 atoms, 18 k-points, bands at 7 k-points, spin-polarised): 1.7 min on 16 vCPUs (Intel Xeon)."]}}